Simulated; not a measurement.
{"film": "amorphous In–Ga oxide (In:Ga = 1:2)", "atoms_in_a_cell": {"In": 24, "Ga": 48, "O": 108}, "method": "Plane-wave PAW calculations in our DFT code, on periodic amorphous cells of about 72 metal atoms, which a learned potential quenched and r²SCAN relaxed. The other methods are single points there, and the nuclei are at rest. DD-PBE0 has 1/ε∞ of exact exchange, and HISS is a double range-separated hybrid. DD-RSH-CAM has Thomas and Fermi's range here, counting the d shells, which isn't fitted to ε(q) as the published method's is. In the gaps that share is 0.284 and that range 1.29 Å⁻¹, while for ε∞ DD-PBE0's share is 1.11 over r²SCAN's ε∞ of the cell. The structures are from the one k-point (¼, ¼, ¼), and the levels and masses from a 2×2×2 mesh that includes Γ. Permittivities are by perturbation theory, with the field on a shifted 2×2×2 mesh. The middle of the smooth cutoff is at 540 eV, or 510 in the hybrids and 570 in TASK, and the ageing's trials were at 330.", "film's_making": "The film is modelled by 8 cubic, periodic and stoichiometric cells of 180 atoms, with no surface and no hydrogen of their own. A learned potential cooled each from a melt, at 10 K/ps from 1,900 to 700 K, at no pressure. r²SCAN relaxed the cells to zero pressure, though a cube keeps a shear stress of about 1 GPa, and aged them: it put a vacancy (neutral, and +2) or a proton at each O, or a hydride beside each metal atom, relaxed, undid that and relaxed again, and kept any form that was over 0.04 eV lower with no O–O or metal–metal bond. A wider search can still find lower ones. A sputtered or ALD film isn't made so, and its structure may differ.", "definitions": "The gap is from the highest filled level to the lowest empty one. The former is a localised tail state, so it isn't a Tauc gap. An edge's zero is the electrostatic potential within 0.5 Å of the O nuclei, less the free atom's, as a mean. It depends on the PAW datasets, so only changes between films in one method mean anything. Those aren't band offsets, since the zero moves with O's neighbours, as a core level does. The mass is the mean of three at the conduction band's minimum, with no carriers. The ions' part is harmonic and at fixed strain, and one soft mode can raise it greatly, so a film's is its cells' median. A metal atom is bonded to each O within 2.65 Å for In, 2.4 for Ga and 2.5 for Zn. The number of atoms that a state is spread over is the inverse of the sum of their shares' squares. Bragg strength is the mean of the three largest |⟨exp(ik·r)⟩|², and crystal-like atoms are counted by Steinhardt's q₆, each for the more ordered of the cations and the anions. A cell that passed 0.35 or 25% was dropped.", "known_errors": "In one cell of InGaZnO₄, Γ alone gave gaps within 0.05 eV (1.1%) of this mesh's in r²SCAN, TASK, HSE06, PBE0, DD-RSH-CAM and G₀W₀, and finer meshes raised r²SCAN's ε∞ by 0.4%. G₀W₀'s gap there, at Γ, was 21% wider from HSE06 than from r²SCAN. Before any ageing, eight cells of InGaZnO₄ that were three times as large had mean gaps at Γ 11 ± 4% narrower in r²SCAN and 7 ± 2% in HSE06 than eight of this size (with standard errors). So the gap isn't converged in size, probably since a larger cell holds a deeper tail state. In r²SCAN those cells were 1.3 ± 0.8% denser, and their mean bonds 0.1 to 0.2% longer. For ten cells drawn at random across the films, r²SCAN in VASP (at 600 eV, with its own PAW datasets) gave gaps at Γ 1.2 to 2.7% narrower than our DFT code's, and pressures of 0.8 to 1.1 GPa, which our DFT code's stiffnesses turn into 0.8 to 1.2% more volume. With harder datasets, at 750 eV and Γ alone, one of them had −0.6 GPa.", "lab_check": "Against measured films, r²SCAN's densities of InGaZnO₄, In₂O₃ and Ga₂O₃ were 2.3% off and the peaks of six bond lengths 0.9% (root mean squares), within our bars of 5 and 2%. Ten measured gaps, of eight compositions from In:Ga:Zn 1:0:1 to Ga₂O₃, were compared with the nearest of ours. On average HSE06's were 21% too narrow, which misses our bar of 15%, r²SCAN's 56%, TASK's 25% and those of G₀W₀ on r²SCAN 6%, while HISS's were 8% too wide, DD-PBE0's 9% and DD-RSH-CAM's 34%. A measured gap is an extrapolated onset, which leaves out the tail states that set these. HSE06's changes with composition were off by 18% of the measured changes (0.14 eV), within our bar of 50%. With no bar set, for InGaZnO₄ and Ga₂O₃ the root of DD-PBE0's ε∞ was 3 to 5% under the refractive index at 620 to 980 nm, and that ε∞ with the ions' part was 1 and 10% over the static permittivity. The masses and edges weren't checked.", "cell": 2, "structure_in_r²SCAN": {"cube's_side_Å": 13.1035, "positions_Å": ["In 4.434 0.198 11.593", "In 6.905 1.599 1.542", "In 6.530 5.933 11.133", "In 5.601 0.443 4.110", "In 10.143 1.026 5.357", "In 3.633 3.345 9.296", "In 10.132 7.941 2.229", "In 7.778 4.873 1.308", "In 0.545 4.542 8.878", "In 12.171 6.893 11.269", "In 6.281 6.666 4.481", "In 12.918 10.915 7.404", "In 6.479 9.167 12.008", "In 8.717 7.423 9.377", "In 3.062 12.044 5.663", "In 12.080 8.942 4.906", "In 6.539 1.899 9.675", "In 12.342 9.701 12.998", "In 10.261 12.925 9.525", "In 5.136 11.383 9.018", "In 11.031 11.971 2.351", "In 8.038 3.460 4.732", "In 9.318 10.313 0.168", "In 1.295 11.123 2.829", "Ga 5.258 3.903 2.825", "Ga 11.694 5.332 1.472", "Ga 8.129 11.850 3.232", "Ga 0.408 3.107 1.621", "Ga 9.916 11.306 5.835", "Ga 9.342 6.862 12.518", "Ga 12.696 1.259 7.733", "Ga 4.306 9.623 4.498", "Ga 11.327 4.876 6.134", "Ga 2.668 9.255 7.373", "Ga 8.392 8.845 4.838", "Ga 8.779 3.472 11.461", "Ga 6.183 5.002 7.828", "Ga 4.546 1.854 6.860", "Ga 2.618 0.012 8.729", "Ga 0.403 0.003 10.668", "Ga 2.770 1.612 3.736", "Ga 9.546 2.498 8.152", "Ga 6.947 8.100 1.718", "Ga 0.548 7.859 2.292", "Ga 3.313 1.299 1.067", "Ga 6.503 11.057 5.759", "Ga 10.175 2.308 2.009", "Ga 0.616 5.511 4.036", "Ga 3.621 6.778 2.989", "Ga 4.164 8.419 10.274", "Ga 2.361 5.916 10.870", "Ga 4.207 9.540 1.514", "Ga 11.971 3.723 11.898", "Ga 10.462 4.950 9.131", "Ga 7.677 0.398 7.141", "Ga 4.539 6.136 0.286", "Ga 2.453 8.186 12.872", "Ga 11.028 9.996 10.153", "Ga 3.377 6.327 7.948", "Ga 0.725 3.268 5.788", "Ga 2.010 11.431 12.838", "Ga 8.329 10.213 8.257", "Ga 7.818 12.194 11.004", "Ga 5.827 8.285 7.446", "Ga 3.632 4.404 5.246", "Ga 1.158 9.787 10.250", "Ga 8.703 5.980 6.430", "Ga 0.348 7.128 6.769", "Ga 5.278 3.000 12.442", "Ga 10.588 0.890 12.425", "Ga 1.913 2.695 11.926", "Ga 0.379 0.130 4.857", "O 10.299 6.303 10.478", "O 5.218 9.961 10.558", "O 5.975 9.499 1.014", "O 10.813 10.703 11.863", "O 3.737 3.317 3.765", "O 7.145 12.865 5.434", "O 6.468 2.392 3.667", "O 9.074 11.693 1.673", "O 4.150 0.967 2.623", "O 5.651 3.794 9.063", "O 0.723 8.264 0.467", "O 12.814 6.857 5.027", "O 9.726 5.954 1.310", "O 7.116 6.013 9.170", "O 8.668 2.146 6.407", "O 11.698 11.345 9.067", "O 1.797 6.894 3.248", "O 11.650 10.877 5.711", "O 7.665 7.439 5.912", "O 9.505 12.717 6.934", "O 6.793 11.399 7.639", "O 4.638 3.676 6.573", "O 8.834 9.959 6.431", "O 2.723 6.337 12.570", "O 0.565 11.183 0.846", "O 9.637 2.254 3.776", "O 10.693 3.859 7.556", "O 6.214 12.853 10.407", "O 12.697 12.420 3.377", "O 3.197 1.668 8.144", "O 11.582 3.424 1.713", "O 4.928 8.159 3.474", "O 10.892 7.916 12.613", "O 9.748 12.293 4.185", "O 1.017 12.214 6.294", "O 6.461 6.541 0.845", "O 2.415 8.674 10.983", "O 7.284 4.773 6.366", "O 7.758 7.755 3.313", "O 1.514 10.155 8.512", "O 1.003 11.380 11.248", "O 4.267 5.350 1.985", "O 0.719 6.335 10.149", "O 1.688 1.875 2.054", "O 2.536 4.724 8.100", "O 7.528 10.413 4.211", "O 5.148 7.562 11.724", "O 5.061 4.843 12.067", "O 12.818 8.830 6.873", "O 1.813 4.722 5.327", "O 9.136 3.686 9.633", "O 0.429 4.824 2.292", "O 2.843 9.849 5.670", "O 7.187 8.763 8.566", "O 12.552 5.691 7.454", "O 8.381 1.136 8.834", "O 3.661 12.009 7.621", "O 2.134 7.451 7.202", "O 7.970 7.668 11.409", "O 3.973 0.962 5.364", "O 3.480 12.249 10.125", "O 10.138 8.689 4.185", "O 5.428 1.172 0.082", "O 7.646 10.841 12.193", "O 12.617 9.029 10.732", "O 4.610 2.136 10.770", "O 0.251 9.372 3.307", "O 12.122 0.938 5.958", "O 3.138 10.000 0.029", "O 1.756 1.174 10.973", "O 12.002 6.984 2.317", "O 4.324 5.976 4.634", "O 7.121 2.731 11.538", "O 11.809 0.363 11.155", "O 8.601 8.434 0.812", "O 1.291 1.829 4.855", "O 4.236 8.967 8.359", "O 0.306 2.933 12.815", "O 5.121 6.522 7.296", "O 9.816 9.159 9.102", "O 3.332 2.788 13.075", "O 3.048 12.874 0.049", "O 2.115 4.033 10.638", "O 12.452 4.117 4.908", "O 4.940 11.452 4.736", "O 9.156 0.259 11.471", "O 12.042 5.348 12.744", "O 11.043 9.928 1.539", "O 9.706 6.296 7.895", "O 11.078 1.414 8.553", "O 5.694 9.275 5.908", "O 10.393 2.763 12.125", "O 8.594 2.837 1.244", "O 6.018 3.505 1.138", "O 3.667 7.766 1.220", "O 6.841 12.915 2.553", "O 10.807 0.734 1.152", "O 3.265 10.191 2.920", "O 6.025 1.179 7.696", "O 0.691 0.082 8.777", "O 8.339 5.147 12.250", "O 0.483 2.851 7.558", "O 8.745 11.481 9.564", "O 9.741 5.148 5.173", "O 3.685 6.604 9.748", "O 2.098 12.712 3.911", "O 12.005 4.127 10.094", "O 6.928 4.913 3.397"], "greatest_shear_stress_from_being_held_cubic_GPa": 1.2}, "network_in_r²SCAN": {"percent_of_atoms_by_their_number_of_bonds": {"In": {"5": 58, "6": 42}, "Ga": {"4": 58, "5": 31, "6": 10}, "O": {"2": 1, "3": 77, "4": 22}}, "bonds'_quartiles_Å": {"In–O": [2.104, 2.146, 2.216], "Ga–O": [1.844, 1.883, 1.949]}, "percent_of_linked_polyhedra_that_share": {"a corner": 80, "an edge": 20, "a face": 0}, "radius_of_a_cell's_widest_void_to_the_nuclei_Å": 2.5, "Bragg_strength": 0.17, "percent_of_crystal-like_atoms": 3, "mean_Bader_charges_e": {"In": 1.96, "Ga": 1.96, "O": -1.31}}, "edge_states_in_HSE06": {"highest_filled": {"atoms_that_it_is_spread_over": 24, "percent_on": {"In": 4, "Ga": 3, "O": 93}}, "lowest_empty": {"atoms_that_it_is_spread_over": 154, "percent_on": {"In": 23, "Ga": 24, "O": 53}}}, "warnings_on_these_values": ["permittivities: soft_polar_mode"], "values": {"gap, in eV": {"r²SCAN": 1.99, "TASK": 3.08, "HSE06": 3.05, "HISS": 4.0, "DD-PBE0": 4.08, "DD-RSH-CAM": 4.77, "G₀W₀ on r²SCAN": 3.58}, "valence edge against a reference at the O atoms, in eV": {"r²SCAN": -10.46, "TASK": -11.03, "HSE06": -11.22, "HISS": -12.23, "DD-PBE0": -11.87, "DD-RSH-CAM": -12.56}, "conduction edge against a reference at the O atoms, in eV": {"r²SCAN": -8.47, "TASK": -7.95, "HSE06": -8.17, "HISS": -8.23, "DD-PBE0": -7.79, "DD-RSH-CAM": -7.79}, "electron's effective mass, in m₀": {"r²SCAN": 0.255, "TASK": 0.308, "HSE06": 0.273}, "optical permittivity ε∞": {"r²SCAN": 3.82, "DD-PBE0": 3.49}, "ions' part of the static permittivity": {"r²SCAN": 15.0}, "density, in g/cm³": {"r²SCAN": 5.78}, "mean In–O bond, in Å": {"r²SCAN": 2.167}, "mean Ga–O bond, in Å": {"r²SCAN": 1.911}, "mean number of bonds of In": {"r²SCAN": 5.42}, "mean number of bonds of Ga": {"r²SCAN": 4.52}, "mean number of bonds of O": {"r²SCAN": 3.21}}, "ageing_in_r²SCAN": {"trials": 396, "of_which_lowered_the_cell": 0, "lower_forms_taken": 0, "each_cell's_fall_in_energy_eV": [0.0], "like_trials_afterwards_at_random_sites": 24, "falls_of_over_0.04_eV_in_those": []}, "note_on_the_runs": "A run of the ageing, or of its test, holds dozens to hundreds of relaxations, of which only the longest gives the steps and atoms below. A figure in a warning there is one run's.", "run_times": ["anneals by molecular dynamics, and relaxations with a learned potential, and not DFT, 7 runs (180 atoms): 150 to 1,109 s each on one shared H100.", "r²SCAN relaxation of the atoms and the volume, in our DFT code (180 atoms): 47 s on 16 vCPUs (AMD EPYC).", "r²SCAN relaxations that age the cell, in our DFT code, 2 runs (179 atoms): 302 to 1,216 s each on one H200.", "permittivities by perturbation theory, in r²SCAN and then DD-PBE0, in our DFT code (180 atoms): 190 s on one H200.", "single points in r²SCAN, TASK, HSE06, HISS, DD-PBE0, DD-RSH-CAM, with the search for lower states, in our DFT code (180 atoms): 212 s on one H200.", "G₀W₀ on r²SCAN, in our DFT code (180 atoms): 48 s on one H200.", "effective masses by perturbation theory, in r²SCAN, TASK and HSE06, in our DFT code (180 atoms): 29 s on one H200.", "r²SCAN relaxations that test the cell's ageing, in our DFT code (179 atoms): 97 s on one H200."]}